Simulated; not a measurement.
{"formula": "V6O11", "space_group": "P-1", "property": "orbital make-up of the electronic states", "method": {"name": "r²SCAN+U (U = 1 eV on V), with Löwdin's projections of the states", "program": "our DFT code", "known_error": "In our tests on eleven compounds of Cr to Ni, VASP's U, which acts on other orbitals than our DFT code's, gave the d states 1 to 9 points more of the valence edge, in one made the lowest empty state another band's, and moved the d states' centre up by up to 0.4 eV and the anion's p down by up to 0.6 in the five where those were compared, while another choice of orbitals often changes a share by 10 to 60% of itself."}, "notes": ["Our DFT code projects the states on free atoms' orbitals, made orthogonal by Löwdin's method, and our own script averages over energy, so counts and shares are approximate.", "A shell's centre is the mean energy of the middle 80% of its filled states, over all its element's atoms, and its marks are the means around their 10% and 90% points. Its count includes its share of the bonds, so a formally empty shell has one too.", "What a shell has below the lowest energy that is counted, as in the 2s bands of N, O and F, is left out, so its count can be short.", "Energies are from the valence-band top, and states are counted down to −12 eV. A shell may have gaps between its marks, so its centre is a mean and needn't be a level. Weight in a distant band can pull a mark far out, and the centre too.", "The U lowers the filled states of the shell that it acts on and raises the empty ones, so these figures depend on its size.", "The shares of the highest filled and the lowest empty state are means over any states that are degenerate with them. Those within 0.3 eV can differ, since a flatter band nearby can outweigh that state.", "The rest of the states lies in shells that aren't named, such as most elements' outer s, or in no orbital, as between the atoms. Most metals' empty p shells aren't projected on, so their neighbours' counts and shares take in part of that weight.", "The remaining notes are on the crystal's structure and ground state.", "In our tests on oxides, the gap in r²SCAN with a U missed measured ones by 0.5 eV on average, and was about as often too wide as too narrow.", "r²SCAN+U can choose the wrong magnetic order, or give one to a crystal that really has none."], "caution": "The crystal's structure or ground state is in some doubt; see the notes after the results.", "structure": {"cell": {"a": 5.477, "b": 6.959, "c": 9.631, "alpha": 89.2, "beta": 80.3, "gamma": 72.09}, "sites": [["V", "2i", 0.1773, 0.2991, 0.0697], ["V", "2i", 0.1919, 0.7963, 0.0646], ["V", "2i", 0.241, 0.3537, 0.4125], ["V", "2i", 0.2378, 0.8563, 0.4219], ["V", "2i", 0.2902, 0.9393, 0.7633], ["V", "2i", 0.2996, 0.4245, 0.7482], ["O", "2i", 0.009, 0.5945, 0.1093], ["O", "2i", 0.0617, 0.9167, 0.2453], ["O", "2i", 0.0943, 0.1408, 0.471], ["O", "2i", 0.1247, 0.4819, 0.6095], ["O", "2i", 0.1839, 0.6995, 0.8567], ["O", "2i", 0.2049, 0.0472, 0.9715], ["O", "2i", 0.3369, 0.2385, 0.2101], ["O", "2i", 0.366, 0.5771, 0.3457], ["O", "2i", 0.4053, 0.8041, 0.5721], ["O", "2i", 0.4426, 0.1433, 0.705], ["O", "2i", 0.4812, 0.3209, 0.935]], "relaxed_in": "r²SCAN+U (U = 1 eV on V)", "starting_structure": "a calculated one from the Materials Project"}, "values": {"filled_shells": {"V 3d": {"electrons_per_atom": 3.0, "centre_eV": -3.53, "lower_mark_eV": -6.6, "upper_mark_eV": -0.4}, "O 2p": {"electrons_per_atom": 4.9, "centre_eV": -4.61, "lower_mark_eV": -6.6, "upper_mark_eV": -2.6}}, "shares_within_0.3_eV_of_the_valence_band_top_percent": {"V 3d": 79, "O 2p": 19, "the rest": 2}, "shares_within_0.3_eV_of_the_conduction_band_bottom_percent": {"V 3d": 85, "O 2p": 13, "the rest": 2}, "shares_of_the_highest_filled_state_percent": {"V 3d": 74, "O 2p": 24, "the rest": 1}, "shares_of_the_lowest_empty_state_percent": {"V 3d": 90, "O 2p": 9, "the rest": 1}, "other_spins_edge_below_the_valence_band_top_eV": 1.86, "other_spins_edge_above_the_conduction_band_bottom_eV": 0.81, "top_and_bottom_have_opposite_spins": false}, "ground_state": {"method": "r²SCAN+U", "program": "our DFT code", "energy_above_hull_meV_per_atom": 0, "magnetic_order": "ferromagnetic"}, "notes_on_the_results": {"notes": ["The remaining notes are on the crystal's structure and ground state.", "Learned potentials relaxed some other structures of this formula and put them higher, and DFT didn't calculate them, so one may still be lower.", "The electrons with a U may settle in several states, and this is the lowest that a search found in this cell."]}, "run_times": {"this_property": ["Our DFT code, r²SCAN+U single point with density of states (34 atoms, 90 k-points, 594-point k-mesh for the density of states, spin-polarised): 3.7 min on 16 vCPUs (AMD EPYC)."]}}